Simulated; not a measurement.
{"material": "amorphous Hf₇₆Ti₂₄ oxide", "family": "optical oxide films and glasses", "design": {"base": "Hf", "second": "Ti", "second_percent": 24, "third": null, "third_percent": 0, "fourth": null, "fourth_percent": 0}, "nominal_atomic_percent": {"Hf": 25.33, "O": 66.67, "Ti": 8.0}, "method": "One cell of this glass, which learned potentials quenched from the melt and DFT then relaxed. One cell's values scatter about the glass's. Springs kept the hot anions from pairing. So fast a quench leaves more disorder than a real glass has, and the composition may really crystallise or unmix. VASP then calculated the cells in r²SCAN+rVV10 at one k-point, without spin. A learned potential proposes how the ions follow a strain or a field, and directions in which it slides are pinned. That can leave one cell's modulus a fifth too high. The moduli are Voigt's averages, an upper bound. Neighbours are counted within 1.32 times the cation's usual distance to its three nearest anions, and their means are over the cations. The mean bond length averages each kind of bond's median. The formation energy is from the elements' crystals and molecules, with no correction. The electrons' responses are plain r²SCAN's. The spectrum is of independent electrons on a finer mesh, with the empty bands raised by HSE06's shift. Tauc's line is fitted where α is 30,000 to 200,000 per cm, and no gap is given where it ends well below the cells' lowest transitions. The index is at 633 nm, from ε∞ in a finite field, with that spectrum's dispersion.", "check_against_measurements": {"summary": "Against measurements on dense films and bulk glasses of oxides and oxynitrides, this method's mean error, and its root-mean-square error in a change, were: density 1% low and 5% (45 cases); Young's modulus 18% low and 21% (29 cases); index 1% high and 3% (34 cases); dielectric constant κ 3% low and 37% (76 cases); Tauc gap 13% low and 23% (31 cases, and 1 with no value). Over amorphous materials of all sorts, they were 1% high and 2% for 50 bond lengths, and 1% high and 13% for 53 coordination numbers. No formation energy or thermal conductivity was compared.", "properties": {"density": {"bar": "met", "least_change_taken_as_resolved": "12%"}, "Young's modulus": {"bar": "missed, with an error in a change of 21% (23% among films), against a bar of 11% and 64% for predicting no change", "least_change_taken_as_resolved": "26%"}, "refractive index": {"bar": "missed, with an error in a change of 4.1% among films, against a bar of 3.5% and 19% for predicting no change", "least_change_taken_as_resolved": "7%"}, "dielectric constant κ": {"bar": "missed, with an error in a change of 37% (45% among films), against a bar of 15% and 90% for predicting no change", "least_change_taken_as_resolved": "57%"}, "Tauc gap": {"bar": "missed, with an error in a change of 23%, against a bar of 9% and 39% for predicting no change", "least_change_taken_as_resolved": "26%"}, "mean bond length": {"bar": "missed, with an error in a change of 2.7% among films, against a bar of 2% and 22% for predicting no change", "least_change_taken_as_resolved": "4%"}, "mean coordination number": {"bar": "missed, with an error in a change of 13% (15% among films), against a bar of 10% and 69% for predicting no change", "least_change_taken_as_resolved": "17%"}}}, "atoms_in_the_cell": {"Hf": 25, "O": 66, "Ti": 8}, "density_g_per_cm3": 8.154, "youngs_modulus_gpa": 138.425, "mean_coordination": 6.212, "mean_bond_length_angstrom": 2.067, "formation_energy_ev_per_atom": -3.62, "static_dielectric_constant": 20.155, "refractive_index": 2.149, "tauc_gap_ev": 4.446, "bulk_modulus_gpa": 120.69, "shear_modulus_gpa": 52.881, "electronic_dielectric_constant": 4.455, "hse06_gap_between_levels_at_gamma_ev": 4.429, "failures": [], "structure_from_the_learned_potential": {"cubic_cell_side_angstrom": 10.66, "positions_angstrom": {"Hf": [[5.195, 4.501, 2.462], [3.511, 9.459, 0.698], [9.098, 0.922, 5.075], [1.005, 10.625, 9.111], [4.951, 0.043, 8.858], [0.412, 8.445, 5.984], [10.321, 6.343, 0.366], [8.113, 4.882, 6.21], [3.288, 2.841, 7.631], [7.549, 2.069, 2.038], [3.15, 4.273, 4.649], [1.929, 6.831, 2.628], [10.479, 2.649, 7.198], [6.81, 9.567, 2.749], [5.42, 7.0, 4.712], [3.082, 8.03, 7.769], [1.844, 0.792, 5.319], [3.475, 5.855, 10.47], [8.082, 5.956, 2.526], [10.38, 3.858, 3.599], [0.782, 5.652, 7.987], [7.156, 2.124, 7.462], [10.117, 9.08, 2.959], [8.274, 4.09, 9.928], [5.204, 5.596, 7.486]], "O": [[9.741, 10.45, 9.67], [8.429, 10.085, 3.836], [3.389, 0.85, 1.267], [7.671, 0.015, 1.18], [4.915, 9.506, 7.201], [1.571, 10.099, 0.299], [4.268, 4.309, 8.852], [1.469, 3.736, 8.045], [6.15, 6.564, 2.829], [5.226, 4.991, 0.489], [8.979, 2.229, 3.434], [10.516, 0.174, 2.1], [10.054, 4.756, 6.822], [5.074, 4.998, 4.532], [7.195, 4.091, 2.506], [2.385, 9.412, 5.624], [3.328, 5.297, 2.645], [2.961, 3.767, 0.173], [4.099, 2.927, 3.385], [5.5, 2.515, 1.361], [0.271, 2.289, 5.155], [0.072, 10.221, 4.836], [3.491, 7.449, 3.993], [6.513, 3.117, 9.448], [1.709, 1.258, 7.544], [7.225, 0.594, 5.988], [8.804, 5.184, 4.337], [7.766, 8.521, 9.402], [10.126, 6.935, 9.05], [1.089, 9.085, 7.842], [0.409, 7.65, 4.094], [3.587, 4.646, 6.609], [3.336, 7.465, 1.016], [1.301, 4.938, 4.193], [8.513, 2.834, 5.978], [8.88, 2.876, 8.449], [8.636, 2.707, 0.569], [2.088, 9.032, 2.646], [0.863, 2.9, 2.061], [6.225, 0.866, 3.218], [4.099, 0.355, 4.727], [10.025, 5.219, 2.149], [8.31, 5.848, 0.448], [1.04, 1.842, 10.386], [8.333, 8.041, 2.466], [6.408, 3.927, 6.896], [4.278, 7.081, 6.421], [7.802, 5.651, 8.315], [3.188, 9.629, 9.161], [1.518, 5.644, 0.842], [0.223, 7.838, 1.492], [9.783, 0.79, 7.013], [9.261, 7.853, 6.676], [2.846, 2.526, 5.648], [10.466, 4.512, 9.939], [2.225, 0.877, 3.361], [4.649, 9.644, 2.5], [7.005, 0.532, 8.848], [4.579, 6.92, 8.935], [5.1, 1.461, 7.125], [5.347, 9.817, 10.576], [6.763, 6.448, 6.13], [2.156, 6.645, 9.089], [4.005, 1.776, 9.37], [5.925, 9.022, 4.638], [1.552, 6.875, 6.616]], "Ti": [[8.038, 10.223, 10.031], [5.524, 10.546, 5.829], [8.522, 7.361, 8.256], [1.167, 3.562, 0.357], [1.344, 0.933, 1.561], [3.327, 9.261, 3.9], [4.889, 3.163, 10.329], [4.325, 1.219, 2.807]]}}, "structure_relaxed_by_dft": {"cubic_cell_side_angstrom": 10.632, "positions_angstrom": {"Hf": [[5.193, 4.489, 2.46], [3.486, 9.427, 0.713], [9.069, 0.921, 5.054], [1.025, 10.594, 9.082], [4.943, 0.024, 8.846], [0.391, 8.423, 5.975], [10.304, 6.351, 0.344], [8.092, 4.854, 6.19], [3.293, 2.827, 7.609], [7.525, 2.061, 2.022], [3.154, 4.278, 4.647], [1.877, 6.761, 2.65], [10.461, 2.644, 7.172], [6.787, 9.528, 2.72], [5.417, 6.981, 4.703], [3.057, 7.997, 7.752], [1.849, 0.797, 5.305], [3.464, 5.837, 10.472], [8.072, 5.948, 2.512], [10.353, 3.842, 3.574], [0.785, 5.622, 7.961], [7.133, 2.12, 7.452], [10.104, 9.066, 2.949], [8.252, 4.083, 9.903], [5.198, 5.595, 7.482]], "O": [[9.727, 10.414, 9.652], [8.402, 10.061, 3.815], [3.369, 0.859, 1.259], [7.655, 0.026, 1.182], [4.934, 9.47, 7.183], [1.56, 10.073, 0.31], [4.263, 4.292, 8.833], [1.469, 3.713, 8.036], [6.135, 6.549, 2.818], [5.22, 4.974, 0.483], [8.952, 2.229, 3.424], [10.488, 0.2, 2.104], [10.035, 4.746, 6.786], [5.072, 4.981, 4.524], [7.195, 4.082, 2.47], [2.376, 9.376, 5.62], [3.329, 5.27, 2.609], [2.947, 3.747, 0.16], [4.108, 2.923, 3.397], [5.485, 2.502, 1.357], [0.28, 2.307, 5.13], [0.077, 10.194, 4.826], [3.465, 7.379, 3.995], [6.502, 3.103, 9.417], [1.739, 1.24, 7.507], [7.215, 0.585, 5.985], [8.778, 5.141, 4.312], [7.741, 8.498, 9.409], [10.093, 6.932, 9.004], [1.072, 9.043, 7.826], [0.382, 7.61, 4.096], [3.575, 4.644, 6.607], [3.293, 7.448, 1.037], [1.311, 4.956, 4.141], [8.495, 2.812, 5.966], [8.853, 2.887, 8.409], [8.646, 2.691, 0.562], [2.047, 9.013, 2.692], [0.848, 2.908, 2.027], [6.202, 0.86, 3.213], [4.069, 0.34, 4.711], [10.025, 5.241, 2.142], [8.302, 5.836, 0.444], [1.03, 1.836, 10.314], [8.312, 8.029, 2.435], [6.381, 3.916, 6.877], [4.274, 7.071, 6.409], [7.79, 5.625, 8.291], [3.166, 9.609, 9.133], [1.508, 5.619, 0.84], [0.235, 7.831, 1.488], [9.79, 0.776, 6.999], [9.197, 7.855, 6.645], [2.843, 2.533, 5.63], [10.437, 4.527, 9.876], [2.203, 0.936, 3.347], [4.618, 9.607, 2.502], [6.988, 0.53, 8.834], [4.548, 6.905, 8.931], [5.072, 1.447, 7.103], [5.329, 9.785, 10.573], [6.746, 6.421, 6.117], [2.136, 6.613, 9.078], [4.0, 1.755, 9.355], [5.905, 8.996, 4.622], [1.547, 6.859, 6.594]], "Ti": [[8.028, 10.203, 10.018], [5.511, 10.524, 5.814], [8.482, 7.352, 8.234], [1.152, 3.555, 0.313], [1.338, 0.96, 1.551], [3.315, 9.184, 3.91], [4.873, 3.148, 10.298], [4.3, 1.215, 2.816]]}}, "run_times": ["melt and quench on the learned potential PET-MAD-S 1.6, 6 runs (99 to 102 atoms): 7,984 to 8,652 s each on 4 vCPUs (AMD EPYC).", "r²SCAN+rVV10 relaxation in VASP, 6 runs (99 to 102 atoms): 374 to 1,021 s each on 16 vCPUs (AMD EPYC, Intel Xeon).", "r²SCAN response to a field in VASP, 4 runs (99 to 102 atoms): 956 to 2,204 s each on 16 vCPUs (AMD EPYC, Intel Xeon).", "r²SCAN+rVV10 force constants in VASP, 4 runs (99 to 102 atoms): 740 to 1,747 s each on 16 vCPUs (AMD EPYC, Intel Xeon).", "r²SCAN+rVV10 elastic constants in VASP, 6 runs (99 to 102 atoms): 1,173 to 2,458 s each on 16 vCPUs (AMD EPYC, Intel Xeon).", "HSE06 levels in VASP, 4 runs (99 to 102 atoms): 217 to 333 s each on 16 vCPUs (AMD EPYC, Intel Xeon).", "r²SCAN optical spectrum in VASP, 4 runs (99 to 102 atoms): 573 to 1,189 s each on 16 vCPUs (AMD EPYC, Intel Xeon)."]}